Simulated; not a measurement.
{"formula": "Hf6Co7Al16", "space_group": "Fm-3m", "property": "orbital make-up of the electronic states", "method": {"name": "r²SCAN, with Löwdin's projections of the states", "program": "our DFT code", "known_error": "In our tests on 61 crystals, our DFT code and VASP agreed within 0.05 eV on a centre and 1 point on a share nine times in ten, but another choice of orbitals often changes a share by 10 to 60% of itself, and typically moves a centre by 0.1 eV, or by 0.3 for an early metal's d and 0.7 for a metal's p."}, "notes": ["Our DFT code projects the states on free atoms' orbitals, made orthogonal by Löwdin's method, and our own script averages over energy, so counts and shares are approximate.", "A shell's centre is the mean energy of the middle 80% of its filled states, over all its element's atoms, and its marks are the means around their 10% and 90% points. Its count includes its share of the bonds, so a formally empty shell has one too.", "Energies are from the Fermi level, and states are counted down to −12 eV, or −17 for Hf 5d and Al 3p. A shell may have gaps between its marks, so its centre is a mean and needn't be a level. Weight in a distant band can pull a mark far out, and the centre too.", "Densities of states are of both spins, and are converged to about 5%, except beside narrow peaks and in dips. Those at the Fermi level are averaged over about 0.1 eV, so beside a steep edge they take in its tail.", "The rest of the states lies in shells that aren't named, such as most elements' outer s, or in no orbital, as between the atoms. Most metals' empty p shells aren't projected on, so their neighbours' counts and shares take in part of that weight.", "These states are calculated without spin–orbit coupling, which would split Hf 5d.", "The remaining notes are on the crystal's structure and ground state.", "r²SCAN can give a metal moments that are too large, or that the real one lacks, and can choose the wrong order."], "values": {"filled_shells": {"Hf 5d": {"electrons_per_atom": 3.2, "centre_eV": -2.18, "lower_mark_eV": -5.4, "upper_mark_eV": -0.5}, "Co 3d": {"electrons_per_atom": 8.0, "centre_eV": -1.94, "lower_mark_eV": -3.5, "upper_mark_eV": -0.8}, "Al 3p": {"electrons_per_atom": 2.3, "centre_eV": -3.83, "lower_mark_eV": -8.0, "upper_mark_eV": -0.9}}, "states_at_the_fermi_level_per_eV_per_atom": 0.56, "mean_states_per_eV_per_atom_in_ranges_from_the_fermi_level": {"−1.5 to 0 eV": 0.8, "−0.3 to 0 eV": 0.41, "0 to 0.3 eV": 0.54, "0 to 1.5 eV": 0.42}, "shares_at_the_fermi_level_percent": {"Co 3d": 37, "Hf 5d": 33, "Al 3p": 23, "the rest": 8}, "states_at_the_fermi_level_per_eV_per_atom_of_its_element": {"Hf 5d": 0.88, "Co 3d": 0.86, "Al 3p": 0.23}}, "structure": {"cell": {"a": 11.923}, "sites": [["Hf", "24e", 0.3039, 0, 0], ["Co", "4a", 0, 0, 0], ["Co", "24d", 0, 0.25, 0.25], ["Al", "32f", 0.1183, 0.1183, 0.1183], ["Al", "32f", 0.3337, 0.3337, 0.3337]], "relaxed_in": "r²SCAN", "starting_structure": "a calculated one from the Materials Project"}, "ground_state": {"method": "r²SCAN", "program": "our DFT code", "energy_above_hull_meV_per_atom": 0, "magnetic_order": "ferrimagnetic"}, "notes_on_the_results": {"notes": ["Within 1.5 eV of the Fermi level the density of states, per eV and atom and averaged over about 0.1 eV, is highest (1.34) at −1.30 eV. Within 1.5 eV of the Fermi level it is lowest (0.11) at +0.85 eV."]}, "run_times": {"this_property": ["Our DFT code, r²SCAN single point with density of states (29 atoms, 5×5×5 k-mesh, 10×10×10 k-mesh for the density of states, spin-polarised): 83 s on 16 vCPUs (AMD EPYC)."]}}